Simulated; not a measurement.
{"formula": "RbCaF3", "space_group": "Pm-3m", "property": "relaxed structure and ground state", "method": {"name": "vdW-DF3-opt2", "program": "VASP 6.6.1", "in_general": "The crystal is relaxed with density functional theory in VASP, a plane-wave PAW code, using vdW-DF3-opt2, a nonlocal van der Waals functional, with spin. DFT starts from a learned potential's guess (PET-MAD or PET-OMat) where that lies near the starting structure, and from the starting structure too where the guess goes far. A few collinear magnetic orders are tried wherever a moment survives, and the relaxation keeps the starting symmetry unless such an order lowers it. All this is at 0 K, for perfectly ordered crystals, without zero-point energy, spin–orbit coupling or a Hubbard U. VASP gives the energies, forces and stresses, and our own optimiser moves the atoms and the cell, with the stress corrected for the finite cutoff."}, "values": {"volume_Å3_per_atom": 17.57, "density_g_per_cm3": 3.45, "formation_energy_eV_per_atom": -3.629, "band_gap_eV": 6.5, "least_direct_gap_eV": 6.63, "magnetic_order": "none"}, "structure": {"cell": {"a": 4.446}, "sites": [["Rb", "1a", 0, 0, 0], ["Ca", "1b", 0.5, 0.5, 0.5], ["F", "3c", 0, 0.5, 0.5]], "relaxed_in": "vdW-DF3-opt2", "starting_structure": "a measured one from the Crystallography Open Database", "before_relaxation": {"space_group": "Pm-3m", "cell": {"a": 4.445}, "sites": [["Rb", "1a", 0, 0, 0], ["Ca", "1b", 0.5, 0.5, 0.5], ["F", "3c", 0, 0.5, 0.5]]}}, "measured": ["Measured at an unlisted temperature: a = 4.445 Å (Journal of Physics C 14, 1713, 1981; COD 1530112). The relaxed volume is 0.1% larger."], "notes_on_the_results": {"notes": ["Relaxed RbCaF₃: space group Pm-3m, 5 atoms in the primitive cell, 17.57 Å³ per atom, 3.45 g/cm³", "Neighbours: Rb has 12 F at 3.14 Å [RbF₁₂ cuboctahedron]. Ca has 6 F at 2.22 Å [CaF₆ octahedron]. F has 2 Ca at 2.22 Å (180° apart) and 4 Rb at 3.14 Å. The shortest Rb–Ca distance is 3.85 Å.", "Formation energy: −3.629 eV per atom, from bcc Rb (space group Im-3m), fcc Ca (space group Fm-3m) and F₂ molecules.", "Magnetism: no moments survive from a start with parallel spins.", "Band gap (vdW-DF3-opt2): 6.50 eV, indirect, from R to Γ. The least direct gap is 6.63 eV, at Γ."]}, "run_times": {"this_calculation": ["VASP, vdW-DF3-opt2 single point, 2 runs (5 atoms): 16 s (54 k-points, spin-polarised, light settings) and 18 s (256 k-points) on 16 vCPUs.", "The learned potential PET-OMat, finite-difference Hessian to precondition DFT's relaxation (5 atoms): 6 s on 4 vCPUs (AMD EPYC).", "VASP, vdW-DF3-opt2 relaxation (5 atoms, 54 k-points, 3 steps): 26 s on 16 vCPUs (Intel Xeon).", "VASP, vdW-DF3-opt2 single point with band energies (5 atoms, 5×5×5 k-mesh, bands at 67 k-points): 32 s on 16 vCPUs (AMD EPYC).", "Together these used 25 vCPU-minutes."]}}